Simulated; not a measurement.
{"formula": "CdAsO2F", "space_group": "P2_1/m", "property": "relaxed structure and formation energy", "method": {"name": "r²SCAN", "program": "dft", "known_error": "On oxides and halides in our tests, it missed measured formation enthalpies by 0.07 eV per atom and volumes by 1% on average. Its competing phases and elements may have used any of our builds. Put on one zero, their energies agreed within 0.13 meV per atom in nine of ten, but about one magnetic run in fifty ended in another state."}, "notes": ["A learned potential took the relaxation's first steps, and DFT finished it. No distortion of lower symmetry was looked for, except any that an order of spins or orbitals brings, so the crystal may be unstable against one.", "The hull is built from a list of measured and predicted phases of these elements, in the same method. Most of those were relaxed by a learned potential and then loosely by DFT, which in a few left the potential's cell as it was.", "A label such as O1 counts that element's sites, in the structure's order.", "Our list of phases has no other structure of this formula, so none was compared.", "The gap in r²SCAN is typically 20 to 30% too narrow, by our tests."], "values": {"formation_energy_eV_per_atom": -1.611, "energy_above_hull_meV_per_atom": 57, "cohesive_energy_eV_per_atom": 3.71, "band_gap_eV": 2.66, "gap_is_direct": false, "least_direct_gap_eV": 2.72, "density_g_per_cm3": 5.4, "volume_Å3_per_atom": 14.66, "magnetic_order": "none", "dimensions_of_bonding": 3, "is_polar": false, "nearest_neighbours_Å": {"As–O": 1.77, "Cd–F": 2.17}, "neighbours": {"Cd": "3 F (1 at 2.17 and 2 at 2.44 Å) and 4 O (1 at 2.28, 2 at 2.31 and 1 at 2.74 Å)", "As": "4 O (1 at 1.77, 1 at 1.85 and 2 at 2.04 Å)", "O1": "3 As (1 at 1.85 and 2 at 2.04 Å) and 1 Cd at 2.74 Å", "O2": "1 As at 1.77 Å and 3 Cd (1 at 2.28 and 2 at 2.31 Å)", "F": "3 Cd (1 at 2.17 and 2 at 2.44 Å)"}, "shortest_distances_of_other_pairs_Å": {"Cd–Cd": 3.36}, "lowest_mixture_of_other_formulas": [{"formula": "Cd2(AsO4)F", "space_group": "C2/c", "share_of_atoms": 0.533, "formation_energy_eV_per_atom": -1.665, "structure_is_from": "the Materials Project"}, {"formula": "As2O3", "space_group": "P2_1/c", "share_of_atoms": 0.222, "formation_energy_eV_per_atom": -1.265, "structure_is_from": "the Materials Project"}, {"formula": "CdF2", "space_group": "Fm-3m", "share_of_atoms": 0.2, "formation_energy_eV_per_atom": -2.495, "structure_is_from": "the Materials Project"}, {"formula": "As", "share_of_atoms": 0.044}], "energy_above_that_mixture_meV_per_atom": 57}, "structure": {"cell": {"a": 5.581, "b": 3.874, "c": 7.049, "beta": 105.86}, "sites": [["Cd", "2e", 0.2201, 0.25, 0.4485], ["As", "2e", 0.1703, 0.25, 0.9221], ["O", "2e", 0.9355, 0.25, 0.064], ["O", "2e", 0.9921, 0.25, 0.6726], ["F", "2e", 0.5695, 0.25, 0.3688]], "relaxed_in": "r²SCAN", "before_relaxation": {"source": "a calculated one from the Alexandria database", "space_group": "P2_1/m", "cell": {"a": 5.778, "b": 3.921, "c": 7.201, "beta": 107.81}, "sites": [["Cd", "2e", 0.2226, 0.25, 0.457], ["As", "2e", 0.1675, 0.25, 0.9259], ["O", "2e", 0.9344, 0.25, 0.0606], ["O", "2e", 0.9934, 0.25, 0.6701], ["F", "2e", 0.5544, 0.25, 0.3647]]}}, "notes_on_the_results": {"notes": ["Through its 4 O and 3 F, Cd shares edges with 6 Cd and 2 As, and corners with 2 As. Through its 4 O, As shares edges with 2 Cd and 2 As, and corners with 2 Cd and 2 As (As–O–As 144°).", "The formation energy is relative to hcp Cd, black As (not its usual form), O₂ molecules and F₂ molecules.", "No moments survive from a start with parallel spins.", "The band gap is indirect, from Γ to the zone-boundary point k = (0, 0, 0.5). The least direct gap lies at the zone-boundary point k = (0, 0, 0.5). Here k is in the reciprocal axes of the conventional cell."]}, "run_times": {"relaxation_and_ground_state": ["The learned potential PET-MAD, first guess at the structure, which DFT may not use (10 atoms): 10 s on 4 vCPUs (AMD EPYC).", "r²SCAN single point, 2 runs (10 atoms): 15 s (60 k-points, spin-polarised) and 18 s (240 k-points) on 4 vCPUs (Intel Xeon).", "r²SCAN relaxation (10 atoms, 60 k-points, 7 steps): 22 s on 4 vCPUs (Intel Xeon).", "r²SCAN single point with band energies, 3 runs (10 atoms, 60 k-points): from 4 s (bands at 9 k-points) to 20 s (bands at 129 k-points) on 4 vCPUs, summing to 38 s.", "Together these used 6.9 vCPU-minutes."]}}